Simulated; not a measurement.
{"formula": "Mn2CoNi", "space_group": "P4/mmm", "property": "magnetic ground state among collinear orders", "method": {"name": "r²SCAN", "program": "dft", "known_error": "On metals of V to Ni other than oxides and halides in our tests, it told rightly whether a magnet has a net moment or is an antiferromagnet in 82 of 96, made strong magnets' net moments 14% too large on average, and gave moments to 13 of 22 that have no magnetic order. Its competing phases and elements may have used any of our builds. Put on one zero, their energies agreed within 0.13 meV per atom in nine of ten, but about one magnetic run in fifty ended in another state."}, "notes": ["The moments are spins alone, and a site's is that within a sphere whose radius is about 0.4 of its atom's shortest bond.", "The polarisation is averaged over about 0.1 eV.", "Moments that are too large can reverse the polarisation's sign, as they do in iron.", "r²SCAN puts the magnetic metals Cr, Fe and Co too low in energy beside many of their compounds, so one that has been made can seem unstable, most of all where that element is among its competing phases.", "In our tests r²SCAN made most magnetic metals' net moments too large, a few by over half. A weak moment can be several times too large, and even a large one may not be real.", "r²SCAN's large moments on Mn made several metals' volumes over 5% too large in our tests."], "caution": "Some of these results are doubtful; see the notes after them.", "values": {"magnetic_order": "ferromagnetic", "kind_of_order_is_decided_in_this_method": true, "net_moment_μB_per_formula_unit": 9.04, "magnetisation_T": 2.2, "site_moments_μB": {"Mn": 3.41, "Co": 1.46, "Ni": 0.95}, "spin_polarisation_at_fermi_level_percent": 80, "list_of_orders": [{"order": "parallel spins", "energy_meV_per_magnetic_atom": 0}, {"order": "spins opposed in none of the Co–Mn pairs at 2.47 Å, none of the Mn–Mn pairs at 2.88 Å and all at 2.96 Å", "energy_meV_per_magnetic_atom": 93}, {"order": "spins opposed in half of the Co–Mn pairs at 2.47 Å, none of the Mn–Mn pairs at 2.88 Å and none at 2.96 Å", "energy_meV_per_magnetic_atom": 135}]}, "structure": {"cell": {"a": 2.879, "c": 5.778}, "sites": [["Mn", "2g", 0, 0, 0.2436], ["Co", "1c", 0.5, 0.5, 0], ["Ni", "1d", 0.5, 0.5, 0.5]], "relaxed_in": "r²SCAN", "starting_structure": "a calculated one from the Alexandria database"}, "ground_state": {"method": "r²SCAN", "program": "dft", "energy_above_hull_meV_per_atom": 23}, "notes_on_the_results": {"notes": ["By their coarse meshes of k-points, the list's energies can be several meV off.", "This is the lowest state found from 15 collinear starts. The list's distances and energies, per Mn or Co or Ni atom, are from rougher runs with fewer k-points, on the structure relaxed from parallel spins. With the two compared states relaxed and with the full k-points, the best other state lies 89 meV per Mn or Co or Ni atom higher. The list leaves out further states, from +198 up.", "It isn't a half-metal: the minority spin has a gap of 0.18 eV, but the Fermi level lies 0.20 eV below it."]}}